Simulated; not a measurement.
{"formula": "Ca2PdSi", "space_group": "R3m", "property": "orbital make-up of the electronic states", "method": {"name": "r²SCAN+rVV10, with Löwdin's projections of the states", "program": "our DFT code", "known_error": "In our tests on 61 crystals, our DFT code and VASP agreed within 0.05 eV on a centre and 1 point on a share nine times in ten, but another choice of orbitals often changes a share by 10 to 60% of itself, and typically moves a centre by 0.1 eV, or by 0.3 for an early metal's d and 0.7 for a metal's p."}, "notes": ["Our DFT code projects the states on free atoms' orbitals, made orthogonal by Löwdin's method, and our own script averages over energy, so counts and shares are approximate.", "A shell's centre is the mean energy of the middle 80% of its filled states, over all its element's atoms, and its marks are the means around their 10% and 90% points. Its count includes its share of the bonds, so a formally empty shell has one too.", "Energies are from the Fermi level, and states are counted down to −12 eV, or −17 for Si 3p. A shell may have gaps between its marks, so its centre is a mean and needn't be a level. Weight in a distant band can pull a mark far out, and the centre too.", "Densities of states are of both spins, and are converged to about 5%, except beside narrow peaks and in dips. Those at the Fermi level are averaged over about 0.1 eV, so beside a steep edge they take in its tail.", "The rest of the states lies in shells that aren't named, such as most elements' outer s, or in no orbital, as between the atoms. Most metals' empty p shells aren't projected on, so their neighbours' counts and shares take in part of that weight.", "The empty d shell of Ca is projected on for the shares, and not for the counts.", "The d shell of Ca is wide enough to take in part of the neighbours' states, so its weight at the Fermi level can be too high."], "values": {"filled_shells": {"Pd 4d": {"electrons_per_atom": 9.4, "centre_eV": -3.73, "lower_mark_eV": -4.9, "upper_mark_eV": -2.3}, "Si 3p": {"electrons_per_atom": 3.7, "centre_eV": -2.44, "lower_mark_eV": -4.8, "upper_mark_eV": -0.4}}, "states_at_the_fermi_level_per_eV_per_atom": 0.58, "mean_states_per_eV_per_atom_in_ranges_from_the_fermi_level": {"−1.5 to 0 eV": 0.59, "−0.3 to 0 eV": 0.5, "0 to 0.3 eV": 0.72, "0 to 1.5 eV": 0.62}, "shares_at_the_fermi_level_percent": {"Ca 3d": 33, "Si 3p": 31, "Pd 4d": 9, "the rest": 28}, "states_at_the_fermi_level_per_eV_per_atom_of_its_element": {"Ca 3d": 0.38, "Pd 4d": 0.21, "Si 3p": 0.72}}, "structure": {"cell": {"a": 4.191, "c": 22.468}, "sites": [["Ca", "3a", 0, 0, 0], ["Ca", "3a", 0, 0, 0.1691], ["Pd", "3a", 0, 0, 0.4174], ["Si", "3a", 0, 0, 0.7516]], "relaxed_in": "r²SCAN+rVV10", "starting_structure": "a guess, made by putting other elements into a known structure and scaling its cell"}, "ground_state": {"method": "r²SCAN+rVV10", "program": "our DFT code", "energy_above_hull_meV_per_atom": 101, "magnetic_order": "none"}, "notes_on_the_results": {"notes": ["Within 1.5 eV of the Fermi level the density of states, per eV and atom and averaged over about 0.1 eV, is highest (1.04) at the upper end of that range. Within 1.5 eV of the Fermi level it is lowest (0.36) at +0.60 eV.", "The remaining notes are on the crystal's structure and ground state.", "Another structure of this formula, one from Alexandria in space group P2_1/m, lies 39 meV per atom below the crystal."]}, "run_times": {"this_property": ["Our DFT code, r²SCAN+rVV10 single point with density of states, 2 runs (4 atoms, 10×10×10 k-mesh, 18×18×18 k-mesh for the density of states): 40 to 44 s each on 16 vCPUs (Intel Xeon).", "Of these, the runs added for the analysis of the shells (methods run: r²SCAN+rVV10) used 12 vCPU-minutes.", "Of these, the runs added for the analysis of the Fermi level (methods run: r²SCAN+rVV10) used 11 vCPU-minutes.", "A calculation may also rest on runs that weren't added for it."]}}